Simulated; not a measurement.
{"formula": "Sr2Ga2O5", "space_group": "Pbca", "property": "infrared spectrum", "method": {"name": "r²SCAN, from the harmonic vibrations at Γ and the Born charges", "program": "dft", "known_error": "In our tests of r²SCAN on 200 measured infrared and Raman lines of 41 crystals, half of the frequencies were within 1.6% and nine in ten within 7%, soft ones worst, but no intensity was compared with a measurement."}, "notes": ["By symmetry, the optical modes are 27Ag + 27B1g + 27B2g + 27B3g, seen in Raman spectra alone; 26B1u + 26B2u + 26B3u, seen in infrared spectra alone; and 27Au, seen in neither.", "Only a few kinds of bond are examined in naming a mode's motion, so it may also stretch others.", "The lines are at their harmonic, transverse frequencies. Stability away from Γ wasn't calculated. Intensities are areas, averaged over directions and for a mole of the formula as it's written. A relative one has the largest as 100, and is null where symmetry forbids the line. Brackets give the direction of the field that is absorbed. Only the main shares of the kinetic energy are given.", "The remaining notes are on the crystal's structure and ground state.", "The measured crystal that matches it was made under high pressure, and may be only metastable at normal pressure.", "The gap in r²SCAN is typically 20 to 30% too narrow, by our tests."], "values": {"infrared_active_lines": 78, "strongest_line_cm-1": 284, "its_intensity_km_per_mol": 640, "total_intensity_km_per_mol": 4964, "highest_polar_longitudinal_frequency_cm-1": 743, "lines": [{"frequency_cm-1": 51, "symmetry": "Ag", "relative_intensity": null, "raman_active": true, "kinetic_energy": "Sr 63%, Ga 19%, O 17%"}, {"frequency_cm-1": 70, "symmetry": "B2g", "relative_intensity": null, "raman_active": true, "kinetic_energy": "Sr 77%"}, {"frequency_cm-1": 73, "symmetry": "B1g", "relative_intensity": null, "raman_active": true, "kinetic_energy": "Sr 57%, O 33%"}, {"frequency_cm-1": 75, "symmetry": "Au", "relative_intensity": null, "raman_active": false, "kinetic_energy": "Sr 37%, Ga 33%, O 29%"}, {"frequency_cm-1": 76, "symmetry": "B3g", "relative_intensity": null, "raman_active": true, "kinetic_energy": "Sr 76%, Ga 16%"}, {"frequency_cm-1": 77, "symmetry": "B2g", "relative_intensity": null, "raman_active": true, "kinetic_energy": "Sr 82%"}, {"frequency_cm-1": 77, "symmetry": "B3u (∥ a)", "relative_intensity": 0, "raman_active": false, "kinetic_energy": "Sr 60%, O 20%, Ga 19%"}, {"frequency_cm-1": 79, "symmetry": "Ag", "relative_intensity": null, "raman_active": true, "kinetic_energy": "Sr 78%"}, {"frequency_cm-1": 83, "symmetry": "B2u (∥ b)", "relative_intensity": 5, "raman_active": false, "kinetic_energy": "Sr 47%, Ga 31%, O 22%"}, {"frequency_cm-1": 83, "symmetry": "B1u (∥ c)", "relative_intensity": 4, "raman_active": false, "kinetic_energy": "Sr 62%, O 24%"}, {"frequency_cm-1": 84, "symmetry": "Au", "relative_intensity": null, "raman_active": false, "kinetic_energy": "Sr 76%, Ga 15%"}, {"frequency_cm-1": 88, "symmetry": "B1u (∥ c)", "relative_intensity": 3, "raman_active": false, "kinetic_energy": "Sr 62%, O 19%, Ga 19%"}, {"frequency_cm-1": 88, "symmetry": "B2u (∥ b)", "relative_intensity": 0, "raman_active": false, "kinetic_energy": "Sr 52%, Ga 36%"}, {"frequency_cm-1": 89, "symmetry": "B3g", "relative_intensity": null, "raman_active": true, "kinetic_energy": "Sr 50%, Ga 29%, O 21%"}, {"frequency_cm-1": 90, "symmetry": "Ag", "relative_intensity": null, "raman_active": true, "kinetic_energy": "Sr 68%, Ga 17%"}, {"frequency_cm-1": 91, "symmetry": "B1g", "relative_intensity": null, "raman_active": true, "kinetic_energy": "Sr 98%"}, {"frequency_cm-1": 93, "symmetry": "Au", "relative_intensity": null, "raman_active": false, "kinetic_energy": "Sr 91%"}, {"frequency_cm-1": 93, "symmetry": "B3g", "relative_intensity": null, "raman_active": true, "kinetic_energy": "Sr 81%"}, {"frequency_cm-1": 95, "symmetry": "B1g", "relative_intensity": null, "raman_active": true, "kinetic_energy": "Sr 40%, Ga 39%, O 21%"}, {"frequency_cm-1": 96, "symmetry": "B2g", "relative_intensity": null, "raman_active": true, "kinetic_energy": "Sr 77%, Ga 15%"}, {"frequency_cm-1": 96, "symmetry": "B2u (∥ b)", "relative_intensity": 1, "raman_active": false, "kinetic_energy": "Sr 95%"}, {"frequency_cm-1": 96, "symmetry": "B3u (∥ a)", "relative_intensity": 2, "raman_active": false, "kinetic_energy": "Sr 81%"}, {"frequency_cm-1": 103, "symmetry": "Au", "relative_intensity": null, "raman_active": false, "kinetic_energy": "Ga 45%, Sr 40%, O 15%"}, {"frequency_cm-1": 106, "symmetry": "Ag", "relative_intensity": null, "raman_active": true, "kinetic_energy": "Ga 36%, Sr 34%, O 30%"}, {"frequency_cm-1": 113, "symmetry": "Au", "relative_intensity": null, "raman_active": false, "kinetic_energy": "Sr 70%, Ga 18%"}, {"frequency_cm-1": 113, "symmetry": "B3u (∥ a)", "relative_intensity": 0, "raman_active": false, "kinetic_energy": "Sr 66%, Ga 21%"}, {"frequency_cm-1": 115, "symmetry": "Ag", "relative_intensity": null, "raman_active": true, "kinetic_energy": "Sr 60%, Ga 27%"}, {"frequency_cm-1": 115, "symmetry": "B3g", "relative_intensity": null, "raman_active": true, "kinetic_energy": "Sr 44%, Ga 33%, O 23%"}, {"frequency_cm-1": 116, "symmetry": "B1g", "relative_intensity": null, "raman_active": true, "kinetic_energy": "Ga 43%, Sr 42%, O 15%"}, {"frequency_cm-1": 116, "symmetry": "B2g", "relative_intensity": null, "raman_active": true, "kinetic_energy": "Ga 64%, O 23%"}, {"frequency_cm-1": 121, "symmetry": "B1u (∥ c)", "relative_intensity": 0, "raman_active": false, "kinetic_energy": "Sr 49%, Ga 31%, O 20%"}, {"frequency_cm-1": 125, "symmetry": "B3u (∥ a)", "relative_intensity": 6, "raman_active": false, "kinetic_energy": "Sr 51%, Ga 32%, O 17%"}, {"frequency_cm-1": 126, "symmetry": "B3g", "relative_intensity": null, "raman_active": true, "kinetic_energy": "Sr 44%, Ga 42%"}, {"frequency_cm-1": 126, "symmetry": "Au", "relative_intensity": null, "raman_active": false, "kinetic_energy": "Sr 42%, Ga 39%, O 19%"}, {"frequency_cm-1": 128, "symmetry": "B1g", "relative_intensity": null, "raman_active": true, "kinetic_energy": "Ga 60%, Sr 23%, O 17%"}, {"frequency_cm-1": 131, "symmetry": "B1u (∥ c)", "relative_intensity": 0, "raman_active": false, "kinetic_energy": "Sr 88%"}, {"frequency_cm-1": 133, "symmetry": "B2u (∥ b)", "relative_intensity": 2, "raman_active": false, "kinetic_energy": "Ga 45%, O 30%, Sr 25%"}, {"frequency_cm-1": 134, "symmetry": "Ag", "relative_intensity": null, "raman_active": true, "kinetic_energy": "Ga 52%, O 31%, Sr 17%"}, {"frequency_cm-1": 137, "symmetry": "B3g", "relative_intensity": null, "raman_active": true, "kinetic_energy": "Sr 58%, Ga 27%"}, {"frequency_cm-1": 137, "symmetry": "B2g", "relative_intensity": null, "raman_active": true, "kinetic_energy": "Sr 47%, Ga 43%"}, {"frequency_cm-1": 138, "symmetry": "B1u (∥ c)", "relative_intensity": 2, "raman_active": false, "kinetic_energy": "Ga 55%, Sr 30%"}, {"frequency_cm-1": 138, "symmetry": "Au", "relative_intensity": null, "raman_active": false, "kinetic_energy": "Ga 39%, O 35%, Sr 26%"}, {"frequency_cm-1": 140, "symmetry": "B3u (∥ a)", "relative_intensity": 0, "raman_active": false, "kinetic_energy": "Sr 80%"}, {"frequency_cm-1": 140, "symmetry": "Ag", "relative_intensity": null, "raman_active": true, "kinetic_energy": "Ga 50%, O 34%, Sr 16%"}, {"frequency_cm-1": 141, "symmetry": "B1g", "relative_intensity": null, "raman_active": true, "kinetic_energy": "Ga 50%, Sr 34%, O 16%"}, {"frequency_cm-1": 143, "symmetry": "B2u (∥ b)", "relative_intensity": 0, "raman_active": false, "kinetic_energy": "Sr 69%, Ga 23%"}, {"frequency_cm-1": 143, "symmetry": "B2g", "relative_intensity": null, "raman_active": true, "kinetic_energy": "O 42%, Ga 37%, Sr 21%"}, {"frequency_cm-1": 148, "symmetry": "B1g", "relative_intensity": null, "raman_active": true, "kinetic_energy": "Sr 70%, Ga 20%"}, {"frequency_cm-1": 149, "symmetry": "Ag", "relative_intensity": null, "raman_active": true, "kinetic_energy": "Sr 78%"}, {"frequency_cm-1": 152, "symmetry": "B3u (∥ a)", "relative_intensity": 0, "raman_active": false, "kinetic_energy": "Sr 64%, Ga 26%"}, {"frequency_cm-1": 153, "symmetry": "B3g", "relative_intensity": null, "raman_active": true, "kinetic_energy": "Sr 75%, Ga 18%"}, {"frequency_cm-1": 154, "symmetry": "B2u (∥ b)", "relative_intensity": 1, "raman_active": false, "kinetic_energy": "Sr 82%"}, {"frequency_cm-1": 157, "symmetry": "B3u (∥ a)", "relative_intensity": 0, "raman_active": false, "kinetic_energy": "O 44%, Sr 32%, Ga 24%"}, {"frequency_cm-1": 159, "symmetry": "B2g", "relative_intensity": null, "raman_active": true, "kinetic_energy": "Sr 78%"}, {"frequency_cm-1": 159, "symmetry": "B1u (∥ c)", "relative_intensity": 1, "raman_active": false, "kinetic_energy": "Sr 42%, Ga 41%, O 17%"}, {"frequency_cm-1": 160, "symmetry": "B1g", "relative_intensity": null, "raman_active": true, "kinetic_energy": "Sr 57%, Ga 30%"}, {"frequency_cm-1": 161, "symmetry": "B3g", "relative_intensity": null, "raman_active": true, "kinetic_energy": "Ga 45%, Sr 31%, O 24%"}, {"frequency_cm-1": 166, "symmetry": "B1u (∥ c)", "relative_intensity": 2, "raman_active": false, "kinetic_energy": "Sr 66%, O 17%, Ga 17%"}, {"frequency_cm-1": 168, "symmetry": "Ag", "relative_intensity": null, "raman_active": true, "kinetic_energy": "Ga 51%, O 33%, Sr 16%"}, {"frequency_cm-1": 169, "symmetry": "B2g", "relative_intensity": null, "raman_active": true, "kinetic_energy": "Ga 55%, O 27%, Sr 19%"}, {"frequency_cm-1": 169, "symmetry": "B3u (∥ a)", "relative_intensity": 0, "raman_active": false, "kinetic_energy": "Ga 54%, Sr 25%, O 21%"}, {"frequency_cm-1": 170, "symmetry": "B1u (∥ c)", "relative_intensity": 0, "raman_active": false, "kinetic_energy": "Sr 70%, O 17%"}, {"frequency_cm-1": 170, "symmetry": "B2u (∥ b)", "relative_intensity": 20, "raman_active": false, "kinetic_energy": "O 40%, Sr 31%, Ga 28%"}, {"frequency_cm-1": 170, "symmetry": "B1g", "relative_intensity": null, "raman_active": true, "kinetic_energy": "O 38%, Ga 32%, Sr 30%"}, {"frequency_cm-1": 171, "symmetry": "Au", "relative_intensity": null, "raman_active": false, "kinetic_energy": "Ga 47%, O 28%, Sr 25%"}, {"frequency_cm-1": 172, "symmetry": "B2g", "relative_intensity": null, "raman_active": true, "kinetic_energy": "Ga 41%, Sr 39%, O 20%"}, {"frequency_cm-1": 173, "symmetry": "Ag", "relative_intensity": null, "raman_active": true, "kinetic_energy": "Sr 84%"}, {"frequency_cm-1": 177, "symmetry": "B3g", "relative_intensity": null, "raman_active": true, "kinetic_energy": "Ga 37%, O 32%, Sr 31%"}, {"frequency_cm-1": 184, "symmetry": "B3g", "relative_intensity": null, "raman_active": true, "kinetic_energy": "Ga 47%, O 32%, Sr 21%"}, {"frequency_cm-1": 184, "symmetry": "B3u (∥ a)", "relative_intensity": 2, "raman_active": false, "kinetic_energy": "Ga 43%, O 34%, Sr 22%"}, {"frequency_cm-1": 185, "symmetry": "B2g", "relative_intensity": null, "raman_active": true, "kinetic_energy": "Sr 42%, O 31%, Ga 27%"}, {"frequency_cm-1": 186, "symmetry": "Au", "relative_intensity": null, "raman_active": false, "kinetic_energy": "Ga 38%, Sr 32%, O 30%"}, {"frequency_cm-1": 186, "symmetry": "B2g", "relative_intensity": null, "raman_active": true, "kinetic_energy": "Sr 46%, Ga 29%, O 24%"}, {"frequency_cm-1": 191, "symmetry": "B1u (∥ c)", "relative_intensity": 0, "raman_active": false, "kinetic_energy": "Ga 52%, O 38%"}, {"frequency_cm-1": 193, "symmetry": "B2u (∥ b)", "relative_intensity": 14, "raman_active": false, "kinetic_energy": "Sr 46%, Ga 36%, O 18%"}, {"frequency_cm-1": 194, "symmetry": "B1g", "relative_intensity": null, "raman_active": true, "kinetic_energy": "Sr 59%, O 21%, Ga 20%"}, {"frequency_cm-1": 194, "symmetry": "B1g", "relative_intensity": null, "raman_active": true, "kinetic_energy": "O 43%, Ga 29%, Sr 28%"}, {"frequency_cm-1": 195, "symmetry": "Ag", "relative_intensity": null, "raman_active": true, "kinetic_energy": "Sr 50%, Ga 26%, O 23%"}, {"frequency_cm-1": 195, "symmetry": "Au", "relative_intensity": null, "raman_active": false, "kinetic_energy": "O 37%, Sr 31%, Ga 31%"}, {"frequency_cm-1": 197, "symmetry": "B3u (∥ a)", "relative_intensity": 0, "raman_active": false, "kinetic_energy": "Ga 43%, O 34%, Sr 23%"}, {"frequency_cm-1": 199, "symmetry": "B1u (∥ c)", "relative_intensity": 0, "raman_active": false, "kinetic_energy": "Ga 40%, Sr 32%, O 28%"}, {"frequency_cm-1": 201, "symmetry": "B2u (∥ b)", "relative_intensity": 11, "raman_active": false, "kinetic_energy": "Ga 46%, O 37%, Sr 17%"}, {"frequency_cm-1": 204, "symmetry": "Au", "relative_intensity": null, "raman_active": false, "kinetic_energy": "Sr 77%"}, {"frequency_cm-1": 204, "symmetry": "B3g", "relative_intensity": null, "raman_active": true, "kinetic_energy": "Ga 60%, O 26%"}, {"frequency_cm-1": 205, "symmetry": "B2g", "relative_intensity": null, "raman_active": true, "kinetic_energy": "O 41%, Ga 35%, Sr 24%"}, {"frequency_cm-1": 209, "symmetry": "B1u (∥ c)", "relative_intensity": 7, "raman_active": false, "kinetic_energy": "Ga 45%, O 42%"}, {"frequency_cm-1": 211, "symmetry": "B2u (∥ b)", "relative_intensity": 0, "raman_active": false, "kinetic_energy": "Sr 50%, Ga 34%, O 16%"}, {"frequency_cm-1": 218, "symmetry": "Au", "relative_intensity": null, "raman_active": false, "kinetic_energy": "O 43%, Ga 37%, Sr 20%"}, {"frequency_cm-1": 220, "symmetry": "Ag", "relative_intensity": null, "raman_active": true, "kinetic_energy": "Ga 49%, O 42%"}, {"frequency_cm-1": 220, "symmetry": "B3u (∥ a)", "relative_intensity": 2, "raman_active": false, "kinetic_energy": "Ga 54%, O 29%, Sr 18%"}, {"frequency_cm-1": 221, "symmetry": "B2u (∥ b)", "relative_intensity": 1, "raman_active": false, "kinetic_energy": "Ga 48%, O 30%, Sr 22%"}, {"frequency_cm-1": 223, "symmetry": "B3g", "relative_intensity": null, "raman_active": true, "kinetic_energy": "Sr 53%, O 28%, Ga 19%"}, {"frequency_cm-1": 224, "symmetry": "B2g", "relative_intensity": null, "raman_active": true, "kinetic_energy": "O 46%, Ga 38%, Sr 16%"}, {"frequency_cm-1": 228, "symmetry": "Ag", "relative_intensity": null, "raman_active": true, "kinetic_energy": "O 48%, Ga 42%"}, {"frequency_cm-1": 229, "symmetry": "B2u (∥ b)", "relative_intensity": 0, "raman_active": false, "kinetic_energy": "Ga 57%, O 41%"}, {"frequency_cm-1": 230, "symmetry": "B1u (∥ c)", "relative_intensity": 16, "raman_active": false, "kinetic_energy": "O 63%, Ga 25%"}, {"frequency_cm-1": 232, "symmetry": "Au", "relative_intensity": null, "raman_active": false, "kinetic_energy": "O 63%, Ga 27%"}, {"frequency_cm-1": 233, "symmetry": "B3g", "relative_intensity": null, "raman_active": true, "kinetic_energy": "O 58%, Ga 39%"}, {"frequency_cm-1": 235, "symmetry": "B1g", "relative_intensity": null, "raman_active": true, "kinetic_energy": "Sr 42%, Ga 29%, O 29%"}, {"frequency_cm-1": 237, "symmetry": "B3u (∥ a)", "relative_intensity": 0, "raman_active": false, "kinetic_energy": "Ga 44%, O 35%, Sr 21%"}, {"frequency_cm-1": 240, "symmetry": "B1g", "relative_intensity": null, "raman_active": true, "kinetic_energy": "Ga 61%, O 31%"}, {"frequency_cm-1": 250, "symmetry": "Au", "relative_intensity": null, "raman_active": false, "kinetic_energy": "O 54%, Ga 36%"}, {"frequency_cm-1": 258, "symmetry": "B1u (∥ c)", "relative_intensity": 0, "raman_active": false, "kinetic_energy": "O 61%, Ga 33%"}, {"frequency_cm-1": 259, "symmetry": "B3u (∥ a)", "relative_intensity": 14, "raman_active": false, "kinetic_energy": "O 85%"}, {"frequency_cm-1": 263, "symmetry": "B2g", "relative_intensity": null, "raman_active": true, "kinetic_energy": "O 88%"}, {"frequency_cm-1": 265, "symmetry": "B2u (∥ b)", "relative_intensity": 0, "raman_active": false, "kinetic_energy": "O 83%"}, {"frequency_cm-1": 267, "symmetry": "Ag", "relative_intensity": null, "raman_active": true, "kinetic_energy": "O 82%"}, {"frequency_cm-1": 276, "symmetry": "B3g", "relative_intensity": null, "raman_active": true, "kinetic_energy": "O 82%"}, {"frequency_cm-1": 279, "symmetry": "B3u (∥ a)", "relative_intensity": 23, "raman_active": false, "kinetic_energy": "O 93%"}, {"frequency_cm-1": 282, "symmetry": "B2g", "relative_intensity": null, "raman_active": true, "kinetic_energy": "O 84%, Ga 15%"}, {"frequency_cm-1": 283, "symmetry": "B2u (∥ b)", "relative_intensity": 2, "raman_active": false, "kinetic_energy": "O 82%"}, {"frequency_cm-1": 283, "symmetry": "B3g", "relative_intensity": null, "raman_active": true, "kinetic_energy": "O 94%"}, {"frequency_cm-1": 284, "symmetry": "B1u (∥ c)", "relative_intensity": 100, "raman_active": false, "kinetic_energy": "O 72%, Ga 24%"}, {"frequency_cm-1": 284, "symmetry": "Ag", "relative_intensity": null, "raman_active": true, "kinetic_energy": "O 89%"}, {"frequency_cm-1": 287, "symmetry": "B1g", "relative_intensity": null, "raman_active": true, "kinetic_energy": "O 80%, Ga 17%"}, {"frequency_cm-1": 291, "symmetry": "B3u (∥ a)", "relative_intensity": 63, "raman_active": false, "kinetic_energy": "O 88%"}, {"frequency_cm-1": 294, "symmetry": "Au", "relative_intensity": null, "raman_active": false, "kinetic_energy": "O 83%, Ga 15%"}, {"frequency_cm-1": 304, "symmetry": "Ag", "relative_intensity": null, "raman_active": true, "kinetic_energy": "O 77%, Ga 22%"}, {"frequency_cm-1": 304, "symmetry": "B2u (∥ b)", "relative_intensity": 0, "raman_active": false, "kinetic_energy": "O 94%"}, {"frequency_cm-1": 305, "symmetry": "B1g", "relative_intensity": null, "raman_active": true, "kinetic_energy": "O 92%"}, {"frequency_cm-1": 309, "symmetry": "B3u (∥ a)", "relative_intensity": 26, "raman_active": false, "kinetic_energy": "O 80%, Ga 19%"}, {"frequency_cm-1": 311, "symmetry": "B1u (∥ c)", "relative_intensity": 0, "raman_active": false, "kinetic_energy": "O 87%"}, {"frequency_cm-1": 313, "symmetry": "Au", "relative_intensity": null, "raman_active": false, "kinetic_energy": "O 82%, Ga 15%"}, {"frequency_cm-1": 314, "symmetry": "Ag", "relative_intensity": null, "raman_active": true, "kinetic_energy": "O 82%, Ga 18%"}, {"frequency_cm-1": 314, "symmetry": "B1g", "relative_intensity": null, "raman_active": true, "kinetic_energy": "O 79%, Ga 19%"}, {"frequency_cm-1": 320, "symmetry": "B3g", "relative_intensity": null, "raman_active": true, "kinetic_energy": "O 69%, Ga 27%"}, {"frequency_cm-1": 321, "symmetry": "B1u (∥ c)", "relative_intensity": 9, "raman_active": false, "kinetic_energy": "O 87%"}, {"frequency_cm-1": 324, "symmetry": "Au", "relative_intensity": null, "raman_active": false, "kinetic_energy": "O 83%, Ga 15%"}, {"frequency_cm-1": 329, "symmetry": "B2g", "relative_intensity": null, "raman_active": true, "kinetic_energy": "O 86%"}, {"frequency_cm-1": 330, "symmetry": "B1g", "relative_intensity": null, "raman_active": true, "kinetic_energy": "O 76%, Ga 23%"}, {"frequency_cm-1": 330, "symmetry": "B2u (∥ b)", "relative_intensity": 1, "raman_active": false, "kinetic_energy": "O 86%"}, {"frequency_cm-1": 337, "symmetry": "B3g", "relative_intensity": null, "raman_active": true, "kinetic_energy": "O 80%, Ga 17%"}, {"frequency_cm-1": 340, "symmetry": "B2g", "relative_intensity": null, "raman_active": true, "kinetic_energy": "O 82%, Ga 17%"}, {"frequency_cm-1": 345, "symmetry": "Ag", "relative_intensity": null, "raman_active": true, "kinetic_energy": "O 82%, Ga 17%"}, {"frequency_cm-1": 345, "symmetry": "B3u (∥ a)", "relative_intensity": 3, "raman_active": false, "kinetic_energy": "O 74%, Ga 24%"}, {"frequency_cm-1": 353, "symmetry": "B1g", "relative_intensity": null, "raman_active": true, "kinetic_energy": "O 95%"}, {"frequency_cm-1": 353, "symmetry": "Au", "relative_intensity": null, "raman_active": false, "kinetic_energy": "O 83%"}, {"frequency_cm-1": 353, "symmetry": "B3u (∥ a)", "relative_intensity": 0, "raman_active": false, "kinetic_energy": "O 88%"}, {"frequency_cm-1": 360, "symmetry": "B1u (∥ c)", "relative_intensity": 5, "raman_active": false, "kinetic_energy": "O 84%"}, {"frequency_cm-1": 367, "symmetry": "B2g", "relative_intensity": null, "raman_active": true, "kinetic_energy": "O 69%, Ga 29%"}, {"frequency_cm-1": 368, "symmetry": "Ag", "relative_intensity": null, "raman_active": true, "kinetic_energy": "O 73%, Ga 26%"}, {"frequency_cm-1": 370, "symmetry": "Au", "relative_intensity": null, "raman_active": false, "kinetic_energy": "O 76%, Ga 24%"}, {"frequency_cm-1": 372, "symmetry": "B1u (∥ c)", "relative_intensity": 3, "raman_active": false, "kinetic_energy": "O 84%"}, {"frequency_cm-1": 373, "symmetry": "B2u (∥ b)", "relative_intensity": 4, "raman_active": false, "kinetic_energy": "O 82%, Ga 17%"}, {"frequency_cm-1": 392, "symmetry": "B3g", "relative_intensity": null, "raman_active": true, "kinetic_energy": "O 93%"}, {"frequency_cm-1": 397, "symmetry": "B2u (∥ b)", "relative_intensity": 1, "raman_active": false, "kinetic_energy": "O 86%"}, {"frequency_cm-1": 398, "symmetry": "B2g", "relative_intensity": null, "raman_active": true, "kinetic_energy": "O 89%"}, {"frequency_cm-1": 398, "symmetry": "B3g", "relative_intensity": null, "raman_active": true, "kinetic_energy": "O 94%"}, {"frequency_cm-1": 421, "symmetry": "B1g", "relative_intensity": null, "raman_active": true, "kinetic_energy": "O 95%"}, {"frequency_cm-1": 435, "symmetry": "B3u (∥ a)", "relative_intensity": 28, "raman_active": false, "kinetic_energy": "O 84%, Ga 16%", "motion": "stretches Ga–O"}, {"frequency_cm-1": 441, "symmetry": "B2u (∥ b)", "relative_intensity": 0, "raman_active": false, "kinetic_energy": "O 81%, Ga 18%", "motion": "stretches Ga–O"}, {"frequency_cm-1": 448, "symmetry": "Ag", "relative_intensity": null, "raman_active": true, "kinetic_energy": "O 83%, Ga 17%", "motion": "stretches Ga–O"}, {"frequency_cm-1": 452, "symmetry": "Ag", "relative_intensity": null, "raman_active": true, "kinetic_energy": "O 81%, Ga 19%", "motion": "stretches Ga–O"}, {"frequency_cm-1": 454, "symmetry": "B1u (∥ c)", "relative_intensity": 0, "raman_active": false, "kinetic_energy": "O 85%"}, {"frequency_cm-1": 455, "symmetry": "B1g", "relative_intensity": null, "raman_active": true, "kinetic_energy": "O 86%", "motion": "stretches Ga–O"}, {"frequency_cm-1": 458, "symmetry": "Au", "relative_intensity": null, "raman_active": false, "kinetic_energy": "O 79%, Ga 21%", "motion": "stretches Ga–O"}, {"frequency_cm-1": 462, "symmetry": "Au", "relative_intensity": null, "raman_active": false, "kinetic_energy": "O 86%"}, {"frequency_cm-1": 462, "symmetry": "B3u (∥ a)", "relative_intensity": 0, "raman_active": false, "kinetic_energy": "O 85%, Ga 15%", "motion": "stretches Ga–O"}, {"frequency_cm-1": 462, "symmetry": "B3g", "relative_intensity": null, "raman_active": true, "kinetic_energy": "O 86%"}, {"frequency_cm-1": 463, "symmetry": "B2g", "relative_intensity": null, "raman_active": true, "kinetic_energy": "O 78%, Ga 22%", "motion": "stretches Ga–O"}, {"frequency_cm-1": 466, "symmetry": "B1u (∥ c)", "relative_intensity": 2, "raman_active": false, "kinetic_energy": "O 79%, Ga 21%", "motion": "stretches Ga–O"}, {"frequency_cm-1": 470, "symmetry": "B2u (∥ b)", "relative_intensity": 56, "raman_active": false, "kinetic_energy": "O 77%, Ga 23%", "motion": "stretches Ga–O"}, {"frequency_cm-1": 471, "symmetry": "B1g", "relative_intensity": null, "raman_active": true, "kinetic_energy": "O 79%, Ga 21%", "motion": "stretches Ga–O"}, {"frequency_cm-1": 473, "symmetry": "B2g", "relative_intensity": null, "raman_active": true, "kinetic_energy": "O 90%"}, {"frequency_cm-1": 480, "symmetry": "B3g", "relative_intensity": null, "raman_active": true, "kinetic_energy": "O 78%, Ga 22%", "motion": "stretches Ga–O"}, {"frequency_cm-1": 489, "symmetry": "Ag", "relative_intensity": null, "raman_active": true, "kinetic_energy": "O 81%, Ga 19%", "motion": "stretches Ga–O"}, {"frequency_cm-1": 495, "symmetry": "B2u (∥ b)", "relative_intensity": 39, "raman_active": false, "kinetic_energy": "O 87%", "motion": "stretches Ga–O"}, {"frequency_cm-1": 500, "symmetry": "B1u (∥ c)", "relative_intensity": 22, "raman_active": false, "kinetic_energy": "O 86%", "motion": "stretches Ga–O"}, {"frequency_cm-1": 502, "symmetry": "B3g", "relative_intensity": null, "raman_active": true, "kinetic_energy": "O 81%, Ga 19%", "motion": "stretches Ga–O"}, {"frequency_cm-1": 507, "symmetry": "B1g", "relative_intensity": null, "raman_active": true, "kinetic_energy": "O 82%, Ga 17%", "motion": "stretches Ga–O"}, {"frequency_cm-1": 511, "symmetry": "Au", "relative_intensity": null, "raman_active": false, "kinetic_energy": "O 90%", "motion": "stretches Ga–O"}, {"frequency_cm-1": 514, "symmetry": "B2g", "relative_intensity": null, "raman_active": true, "kinetic_energy": "O 83%, Ga 16%", "motion": "stretches Ga–O"}, {"frequency_cm-1": 519, "symmetry": "B3u (∥ a)", "relative_intensity": 19, "raman_active": false, "kinetic_energy": "O 92%", "motion": "stretches Ga–O"}, {"frequency_cm-1": 588, "symmetry": "Ag", "relative_intensity": null, "raman_active": true, "kinetic_energy": "O 88%", "motion": "stretches Ga–O"}, {"frequency_cm-1": 589, "symmetry": "B1g", "relative_intensity": null, "raman_active": true, "kinetic_energy": "O 87%", "motion": "stretches Ga–O"}, {"frequency_cm-1": 590, "symmetry": "B3u (∥ a)", "relative_intensity": 46, "raman_active": false, "kinetic_energy": "O 87%", "motion": "stretches Ga–O"}, {"frequency_cm-1": 597, "symmetry": "B2u (∥ b)", "relative_intensity": 6, "raman_active": false, "kinetic_energy": "O 89%", "motion": "stretches Ga–O"}, {"frequency_cm-1": 601, "symmetry": "Au", "relative_intensity": null, "raman_active": false, "kinetic_energy": "O 88%", "motion": "stretches Ga–O"}, {"frequency_cm-1": 604, "symmetry": "B2g", "relative_intensity": null, "raman_active": true, "kinetic_energy": "O 84%, Ga 16%", "motion": "stretches Ga–O"}, {"frequency_cm-1": 609, "symmetry": "B2u (∥ b)", "relative_intensity": 51, "raman_active": false, "kinetic_energy": "O 88%", "motion": "stretches Ga–O"}, {"frequency_cm-1": 610, "symmetry": "B3g", "relative_intensity": null, "raman_active": true, "kinetic_energy": "O 84%, Ga 16%", "motion": "stretches Ga–O"}, {"frequency_cm-1": 611, "symmetry": "Ag", "relative_intensity": null, "raman_active": true, "kinetic_energy": "O 88%", "motion": "stretches Ga–O"}, {"frequency_cm-1": 612, "symmetry": "Au", "relative_intensity": null, "raman_active": false, "kinetic_energy": "O 84%, Ga 16%", "motion": "stretches Ga–O"}, {"frequency_cm-1": 615, "symmetry": "B1u (∥ c)", "relative_intensity": 1, "raman_active": false, "kinetic_energy": "O 88%", "motion": "stretches Ga–O"}, {"frequency_cm-1": 615, "symmetry": "B3g", "relative_intensity": null, "raman_active": true, "kinetic_energy": "O 88%", "motion": "stretches Ga–O"}, {"frequency_cm-1": 616, "symmetry": "B1u (∥ c)", "relative_intensity": 60, "raman_active": false, "kinetic_energy": "O 90%", "motion": "stretches Ga–O"}, {"frequency_cm-1": 616, "symmetry": "B1g", "relative_intensity": null, "raman_active": true, "kinetic_energy": "O 85%, Ga 15%", "motion": "stretches Ga–O"}, {"frequency_cm-1": 618, "symmetry": "B2g", "relative_intensity": null, "raman_active": true, "kinetic_energy": "O 87%", "motion": "stretches Ga–O"}, {"frequency_cm-1": 623, "symmetry": "B3u (∥ a)", "relative_intensity": 2, "raman_active": false, "kinetic_energy": "O 86%", "motion": "stretches Ga–O"}, {"frequency_cm-1": 631, "symmetry": "B1u (∥ c)", "relative_intensity": 12, "raman_active": false, "kinetic_energy": "O 82%, Ga 18%", "motion": "stretches Ga–O"}, {"frequency_cm-1": 632, "symmetry": "B2u (∥ b)", "relative_intensity": 25, "raman_active": false, "kinetic_energy": "O 88%", "motion": "stretches Ga–O"}, {"frequency_cm-1": 641, "symmetry": "Ag", "relative_intensity": null, "raman_active": true, "kinetic_energy": "O 91%", "motion": "stretches Ga–O"}, {"frequency_cm-1": 649, "symmetry": "Au", "relative_intensity": null, "raman_active": false, "kinetic_energy": "O 87%", "motion": "stretches Ga–O"}, {"frequency_cm-1": 650, "symmetry": "B3g", "relative_intensity": null, "raman_active": true, "kinetic_energy": "O 92%", "motion": "stretches Ga–O"}, {"frequency_cm-1": 658, "symmetry": "B1g", "relative_intensity": null, "raman_active": true, "kinetic_energy": "O 91%", "motion": "stretches Ga–O"}, {"frequency_cm-1": 660, "symmetry": "B2g", "relative_intensity": null, "raman_active": true, "kinetic_energy": "O 91%", "motion": "stretches Ga–O"}, {"frequency_cm-1": 670, "symmetry": "Ag", "relative_intensity": null, "raman_active": true, "kinetic_energy": "O 90%", "motion": "stretches Ga–O"}, {"frequency_cm-1": 671, "symmetry": "B2g", "relative_intensity": null, "raman_active": true, "kinetic_energy": "O 89%", "motion": "stretches Ga–O"}, {"frequency_cm-1": 672, "symmetry": "B3g", "relative_intensity": null, "raman_active": true, "kinetic_energy": "O 89%", "motion": "stretches Ga–O"}, {"frequency_cm-1": 674, "symmetry": "B3u (∥ a)", "relative_intensity": 11, "raman_active": false, "kinetic_energy": "O 79%, Ga 21%", "motion": "stretches Ga–O"}, {"frequency_cm-1": 680, "symmetry": "B1g", "relative_intensity": null, "raman_active": true, "kinetic_energy": "O 86%", "motion": "stretches Ga–O"}, {"frequency_cm-1": 704, "symmetry": "Au", "relative_intensity": null, "raman_active": false, "kinetic_energy": "O 94%", "motion": "stretches Ga–O"}, {"frequency_cm-1": 714, "symmetry": "B1u (∥ c)", "relative_intensity": 15, "raman_active": false, "kinetic_energy": "O 95%", "motion": "stretches Ga–O"}, {"frequency_cm-1": 716, "symmetry": "B3u (∥ a)", "relative_intensity": 7, "raman_active": false, "kinetic_energy": "O 95%", "motion": "stretches Ga–O"}, {"frequency_cm-1": 717, "symmetry": "B2u (∥ b)", "relative_intensity": 2, "raman_active": false, "kinetic_energy": "O 94%", "motion": "stretches Ga–O"}, {"frequency_cm-1": 728, "symmetry": "B1u (∥ c)", "relative_intensity": 1, "raman_active": false, "kinetic_energy": "O 93%", "motion": "stretches Ga–O"}, {"frequency_cm-1": 730, "symmetry": "Au", "relative_intensity": null, "raman_active": false, "kinetic_energy": "O 94%", "motion": "stretches Ga–O"}, {"frequency_cm-1": 731, "symmetry": "Ag", "relative_intensity": null, "raman_active": true, "kinetic_energy": "O 98%", "motion": "stretches Ga–O"}, {"frequency_cm-1": 733, "symmetry": "B1g", "relative_intensity": null, "raman_active": true, "kinetic_energy": "O 98%", "motion": "stretches Ga–O"}, {"frequency_cm-1": 733, "symmetry": "B3u (∥ a)", "relative_intensity": 5, "raman_active": false, "kinetic_energy": "O 92%", "motion": "stretches Ga–O"}, {"frequency_cm-1": 736, "symmetry": "B2u (∥ b)", "relative_intensity": 0, "raman_active": false, "kinetic_energy": "O 92%", "motion": "stretches Ga–O"}, {"frequency_cm-1": 746, "symmetry": "B2g", "relative_intensity": null, "raman_active": true, "kinetic_energy": "O 94%", "motion": "stretches Ga–O"}, {"frequency_cm-1": 753, "symmetry": "B3g", "relative_intensity": null, "raman_active": true, "kinetic_energy": "O 94%", "motion": "stretches Ga–O"}]}, "structure": {"cell": {"a": 9.647, "b": 10.71, "c": 9.982}, "sites": [["Sr", "8c", 0.0061, 0.2489, 0.0056], ["Sr", "8c", 0.2487, 0.2275, 0.2458], ["Ga", "8c", 0.0378, 0.0303, 0.7361], ["Ga", "8c", 0.2329, 0.5046, 0.9659], ["O", "8c", 0.0106, 0.6925, 0.7334], ["O", "8c", 0.0903, 0.0617, 0.3588], ["O", "8c", 0.1086, 0.5606, 0.3808], ["O", "8c", 0.1927, 0.068, 0.628], ["O", "8c", 0.2434, 0.6742, 0.9869]], "relaxed_in": "r²SCAN", "starting_structure": "a measured one from the Crystallography Open Database"}, "ground_state": {"method": "r²SCAN", "program": "dft", "energy_above_hull_meV_per_atom": 0, "magnetic_order": "none"}, "notes_on_the_results": {"notes": ["The Born charges, as means over directions and each element's atoms, are 2.49 for Sr, 2.63 for Ga and −2.05 for O. A line's dipole needn't follow from the mean Born charges, since their principal values run from −2.64 to −1.53 for O."]}, "run_times": {"this_property": ["r²SCAN DFPT Γ-point phonons, permittivity and Born charges with their ground state (72 atoms, 3×3×3 k-mesh, further k-points of its own for the field's response): 13 min on 16 vCPUs (AMD EPYC)."]}}